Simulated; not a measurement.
{"material": "amorphous SiO₂/largely crystalline HfO₂ with an oxide layer of 75% Na and 25% Li", "family": "dipole layers between amorphous silica and largely crystalline hafnia", "design": {"dopant": "Li", "codopant": "Na", "share": 75}, "added_cations_1e14_per_cm2": {"Li": 1.81, "Na": 5.44}, "method": "Learned potentials made this structure. NEP89 quenched the two films, and PET-MAD relaxed them, and then, with every mass set to 25 u, melted the middle of the stack at 5000 K, held it at 3200 K for 4.5 ps, cooled it to 1400 K in 9 ps and then to 100 K, and relaxed it. r²SCAN at 500 eV (PAW, Γ point, dipole correction) then relaxed it for up to 12 steps, towards 0.12 eV/Å. Atoms tagged 0 stayed where the potentials put them, and those tagged 2 moved as one body. The undoped stacks' and crystalline oxides' values were calculated beforehand in the DFT code, with the same PAW files. A threshold shift is the vacuum step of a blank, which is the same stack with a layer of HfO₂, less this stack's.", "check_against_measurements": "This method missed its check: for six elements, differences between mean shifts were 0.32 V off, where 0.25 was allowed and predicting no change gives 0.44. That supports a large change's direction, and not its size. The other quantities are unchecked. No measured shift was compared for Li. No measured shift was compared for Na.", "limits": "There is no silicon channel, gate metal or fixed charge, and the layer was put at the interface by hand. The potentials have no explicit long-range electrostatics. PET-MAD's energies favour large dipoles more than r²SCAN's do, so it probably exaggerates differences between layers. The slab's free faces can set its gap. The melt's height is fixed by an assumed volume for each oxide, which the added thickness mostly repeats.", "note": "This is one small glass. Its step scatters from glass to glass by 0.6 to 1.2 V, depending on the layer, so only the mean of many is a prediction. A state's shares are as the DFT code divides it among the atoms, and another division would give other shares.", "zero_of_the_shifts": "The blank only adds HfO₂ to HfO₂, which should shift nothing, yet its vacuum step lies 0.26 ± 0.05 V from that of the stack with no layer, for an unknown cause. So the zero of these shifts is unsure by about that much, and those from the blank were mostly more negative than the measured ones.", "threshold_shift_of_all_cells_V": {"mean": -1.454, "standard_error": 0.088, "cells": 125, "mean_from_the_stack_with_no_layer": -1.189}, "r2SCAN": {"vacuum_step_hafnia_less_silica_eV": 1.183, "slab_gap_eV": 3.106, "highest_filled_state_shares": {"O": 0.95, "Si": 0.0, "Hf": 0.04, "Li": 0.0, "Na": 0.0}, "lowest_empty_state_shares": {"O": 0.67, "Si": 0.26, "Hf": 0.0, "Li": 0.06, "Na": 0.01}, "threshold_shift_V": -3.111, "largest_force_left_eV_per_angstrom": 0.12, "dopants": {"Li": {"effective_coordination_number": 2.84, "oxygen_bond_angstrom": 1.921, "share_of_its_oxygens_on_Si": 0.5, "share_of_its_oxygens_on_Hf": 0.5}, "Na": {"effective_coordination_number": 3.99, "oxygen_bond_angstrom": 2.324, "share_of_its_oxygens_on_Si": 0.43, "share_of_its_oxygens_on_Hf": 0.7}}, "Si_O_Si_bridges": 46, "oxygens_on_one_Si": 5, "O_O_bonds": 0}, "structure_from_the_learned_potentials": {"cell_angstrom": [10.5, 10.5, 28.0], "elements": "O O O O Si O O Si Si Si O O Si O O O O Si Si O O O O O Si Si O Si O O O O O Si Si Si O Si Si Si Si O O O O O O Si O O O O O O O O O O Si Si Si O O Si O O Si O O O Si O O O O O Hf O O Hf O O O O Hf O O O O O O O Hf O Hf O Hf O O Hf O O Hf Hf Hf Hf O Hf Hf O O Hf O O Hf O O O O O O Hf Hf O Hf O O O O O Hf Hf Hf O O Hf O Hf O O Hf O O O Li Na Na Na Na O Li Na Na O O O", "tags": "101101000001100010010001011001010111111110001101100101011110111010010001211112222122122111112211122211121112211212122121211121121212222212211222111111111111", "positions_angstrom": [[2.766, 6.917, 10.145], [8.428, 9.501, 7.445], [1.377, 2.47, 9.52], [0.926, 6.117, 13.49], [6.46, 1.243, 5.968], [4.34, 3.652, 12.83], [7.334, 5.438, 5.686], [0.918, 10.482, 6.483], [5.293, 10.36, 8.213], [8.407, 6.592, 6.144], [3.147, 2.494, 6.052], [9.066, 5.381, 12.539], [6.715, 7.675, 10.815], [2.041, 4.934, 6.022], [6.105, 4.55, 7.935], [6.341, 0.931, 7.561], [5.212, 10.458, 9.797], [0.314, 2.493, 8.295], [7.405, 8.448, 8.141], [1.872, 10.376, 9.883], [0.814, 1.424, 7.205], [8.409, 8.034, 5.313], [5.873, 8.886, 7.752], [4.804, 4.95, 10.359], [0.693, 5.272, 6.89], [5.473, 1.421, 10.519], [5.736, 1.541, 12.175], [3.574, 0.929, 6.097], [9.287, 2.164, 8.689], [5.474, 2.715, 9.499], [3.861, 0.274, 7.572], [3.69, 1.618, 10.784], [2.281, 0.068, 5.585], [0.587, 9.589, 9.287], [3.637, 7.45, 11.441], [0.23, 5.3, 12.348], [6.184, 2.481, 14.583], [1.23, 6.68, 9.701], [8.84, 1.267, 10.008], [7.665, 5.927, 12.082], [2.159, 1.371, 10.459], [7.872, 6.982, 7.636], [10.147, 10.115, 5.534], [5.003, 0.852, 5.299], [7.326, 7.539, 12.348], [0.407, 8.079, 9.834], [0.218, 3.897, 7.554], [4.995, 2.274, 13.448], [9.391, 2.013, 11.372], [9.927, 5.966, 6.119], [1.153, 6.205, 8.117], [5.137, 7.798, 10.78], [7.592, 0.254, 5.308], [2.974, 8.524, 12.333], [3.555, 4.084, 8.062], [7.284, 1.148, 10.298], [3.984, 6.148, 12.433], [6.44, 4.993, 12.562], [0.078, 2.156, 12.489], [6.264, 4.364, 6.304], [4.899, 4.908, 11.998], [9.751, 10.408, 9.767], [0.519, 5.639, 10.753], [4.898, 4.13, 8.976], [7.352, 5.492, 15.92], [6.743, 2.852, 5.854], [3.355, 4.049, 6.437], [0.506, 3.712, 12.634], [0.94, 9.397, 7.687], [4.732, 4.597, 5.748], [8.635, 9.6, 5.836], [7.5, 8.569, 9.744], [4.516, 9.555, 20.886], [5.878, 5.122, 18.01], [8.443, 4.46, 19.074], [9.745, 2.612, 16.452], [6.046, 4.062, 16.212], [7.285, 0.808, 22.646], [1.987, 9.553, 20.68], [0.745, 2.555, 22.268], [7.285, 7.811, 22.657], [8.321, 0.112, 16.176], [7.285, 4.304, 22.652], [4.842, 4.309, 22.694], [6.387, 0.966, 16.416], [4.841, 7.803, 22.697], [4.52, 2.557, 20.881], [8.627, 7.831, 19.073], [0.479, 3.663, 18.69], [3.002, 9.552, 17.164], [1.954, 5.69, 17.301], [2.786, 0.842, 19.102], [5.99, 2.556, 22.275], [9.763, 9.554, 20.889], [3.243, 0.693, 15.895], [4.58, 7.259, 16.317], [9.073, 2.745, 18.282], [4.843, 0.808, 22.697], [7.236, 6.064, 20.697], [5.988, 9.555, 22.278], [10.45, 10.088, 17.538], [3.983, 7.654, 18.871], [10.446, 0.853, 15.815], [0.74, 6.056, 22.271], [2.218, 2.695, 18.527], [1.602, 9.594, 18.575], [4.224, 4.672, 15.966], [3.402, 7.805, 21.166], [5.984, 6.056, 22.278], [9.588, 6.052, 17.341], [4.617, 1.973, 16.882], [8.649, 7.807, 21.179], [6.943, 8.005, 17.259], [7.235, 9.557, 20.693], [3.907, 5.858, 17.654], [4.519, 6.057, 20.878], [10.097, 4.309, 22.699], [10.009, 1.526, 13.851], [2.038, 7.808, 22.644], [8.73, 0.893, 19.037], [9.765, 6.059, 20.885], [0.56, 5.908, 18.624], [8.293, 9.594, 18.096], [1.72, 1.789, 16.75], [3.405, 4.306, 21.163], [6.351, 10.355, 18.07], [5.078, 10.091, 15.723], [1.992, 2.558, 20.68], [0.99, 7.801, 18.868], [2.038, 4.302, 22.637], [4.94, 8.789, 17.484], [3.407, 0.806, 21.163], [8.653, 4.308, 21.177], [10.098, 0.807, 22.697], [9.768, 2.559, 20.885], [0.743, 9.553, 22.27], [7.184, 2.692, 17.295], [8.655, 0.807, 21.175], [2.038, 0.803, 22.634], [3.465, 4.165, 18.993], [7.721, 6.207, 18.066], [1.989, 6.062, 20.684], [10.096, 7.804, 22.701], [7.24, 2.561, 20.691], [7.646, 5.359, 8.832], [7.831, 1.329, 13.047], [2.769, 0.018, 12.855], [9.63, 4.911, 15.409], [2.722, 4.903, 14.328], [1.557, 10.417, 14.955], [6.348, 7.104, 15.622], [1.788, 8.08, 14.221], [5.706, 2.951, 19.038], [3.766, 1.5, 14.09], [7.36, 6.132, 10.457], [1.378, 1.396, 11.903]]}, "structure_after_r2SCAN": {"cell_angstrom": [10.5, 10.5, 28.0], "elements": "O O O O Si O O Si Si Si O O Si O O O O Si Si O O O O O Si Si O Si O O O O O Si Si Si O Si Si Si Si O O O O O O Si O O O O O O O O O O Si Si Si O O Si O O Si O O O Si O O O O O Hf O O Hf O O O O Hf O O O O O O O Hf O Hf O Hf O O Hf O O Hf Hf Hf Hf O Hf Hf O O Hf O O Hf O O O O O O Hf Hf O Hf O O O O O Hf Hf Hf O O Hf O Hf O O Hf O O O Li Na Na Na Na O Li Na Na O O O", "tags": "101101000001100010010001011001010111111110001101100101011110111010010001211112222122122111112211122211121112211212122121211121121212222212211222111111111111", "positions_angstrom": [[2.804, 6.906, 10.1], [8.428, 9.501, 7.445], [1.411, 2.499, 9.475], [0.983, 6.088, 13.437], [6.46, 1.243, 5.968], [4.355, 3.634, 12.702], [7.334, 5.438, 5.686], [0.918, 10.482, 6.483], [5.293, 10.36, 8.213], [8.407, 6.592, 6.144], [3.147, 2.494, 6.052], [9.105, 5.455, 12.474], [6.712, 7.691, 10.816], [2.041, 4.934, 6.022], [6.105, 4.55, 7.935], [6.341, 0.931, 7.561], [5.193, 10.437, 9.789], [0.314, 2.493, 8.295], [7.405, 8.448, 8.141], [1.886, 10.39, 9.855], [0.814, 1.424, 7.205], [8.409, 8.034, 5.313], [5.873, 8.886, 7.752], [4.862, 4.982, 10.331], [0.693, 5.272, 6.89], [5.481, 1.409, 10.487], [5.772, 1.51, 12.115], [3.574, 0.929, 6.097], [9.287, 2.164, 8.689], [5.471, 2.71, 9.471], [3.861, 0.274, 7.572], [3.698, 1.62, 10.737], [2.281, 0.068, 5.585], [0.599, 9.589, 9.292], [3.64, 7.446, 11.421], [0.255, 5.287, 12.306], [6.196, 2.493, 14.455], [1.26, 6.678, 9.695], [8.818, 1.25, 9.976], [7.678, 5.971, 12.107], [2.168, 1.393, 10.421], [7.872, 6.982, 7.636], [10.147, 10.115, 5.534], [5.003, 0.852, 5.299], [7.316, 7.58, 12.353], [0.439, 8.077, 9.837], [0.218, 3.897, 7.554], [4.996, 2.271, 13.354], [9.339, 2.059, 11.289], [9.927, 5.966, 6.119], [1.153, 6.205, 8.117], [5.138, 7.825, 10.767], [7.592, 0.254, 5.308], [2.926, 8.49, 12.302], [3.555, 4.084, 8.062], [7.263, 1.103, 10.196], [4.007, 6.152, 12.4], [6.461, 5.021, 12.584], [0.018, 2.141, 12.408], [6.264, 4.364, 6.304], [4.932, 4.922, 11.973], [9.757, 10.402, 9.752], [0.563, 5.608, 10.713], [4.898, 4.13, 8.976], [7.8, 5.733, 15.488], [6.743, 2.852, 5.854], [3.355, 4.049, 6.437], [0.428, 3.695, 12.618], [0.94, 9.397, 7.687], [4.732, 4.597, 5.748], [8.635, 9.6, 5.836], [7.511, 8.575, 9.74], [4.872, 9.612, 20.518], [6.284, 5.326, 17.574], [8.722, 4.514, 18.702], [9.917, 2.687, 16.091], [6.528, 4.295, 15.791], [7.641, 0.866, 22.277], [2.343, 9.61, 20.311], [1.101, 2.612, 21.9], [7.641, 7.868, 22.289], [8.255, 0.278, 15.931], [7.641, 4.361, 22.283], [5.198, 4.366, 22.326], [6.387, 1.151, 16.346], [5.197, 7.86, 22.328], [4.876, 2.614, 20.512], [8.939, 7.923, 18.742], [0.904, 3.723, 18.268], [3.076, 9.428, 16.873], [2.323, 5.824, 16.753], [3.144, 0.789, 18.803], [6.346, 2.613, 21.906], [10.119, 9.612, 20.52], [3.232, 0.61, 15.691], [4.904, 7.371, 15.935], [9.509, 2.869, 17.983], [5.199, 0.865, 22.328], [7.592, 6.121, 20.328], [6.344, 9.612, 21.909], [10.409, 9.836, 17.156], [4.313, 7.621, 18.526], [10.427, 0.787, 15.628], [1.096, 6.113, 21.902], [2.718, 2.617, 18.153], [1.674, 9.695, 18.26], [4.659, 4.732, 15.586], [3.758, 7.862, 20.797], [6.34, 6.113, 21.909], [9.998, 6.097, 17.093], [4.334, 2.018, 16.781], [9.005, 7.864, 20.811], [7.192, 8.14, 16.99], [7.591, 9.614, 20.324], [4.279, 5.912, 17.255], [4.875, 6.115, 20.509], [10.453, 4.366, 22.33], [9.937, 1.388, 13.678], [2.394, 7.866, 22.275], [9.073, 1.012, 18.668], [10.121, 6.116, 20.516], [1.074, 5.923, 18.239], [8.389, 9.678, 17.877], [1.632, 1.417, 16.805], [3.761, 4.364, 20.794], [6.404, 10.457, 17.903], [5.148, 10.252, 15.524], [2.348, 2.615, 20.311], [1.357, 7.848, 18.548], [2.394, 4.36, 22.268], [5.124, 8.851, 17.186], [3.763, 0.863, 20.794], [9.009, 4.365, 20.809], [10.454, 0.864, 22.329], [10.124, 2.616, 20.516], [1.099, 9.61, 21.901], [7.316, 2.844, 16.989], [9.011, 0.864, 20.806], [2.394, 0.861, 22.265], [3.779, 4.306, 18.619], [8.128, 6.345, 17.754], [2.345, 6.119, 20.316], [10.452, 7.861, 22.333], [7.596, 2.618, 20.322], [7.66, 5.326, 8.88], [7.774, 1.046, 13.224], [2.698, -0.011, 12.738], [10.037, 5.0, 15.17], [2.855, 5.112, 14.354], [1.544, 10.414, 14.718], [6.706, 7.332, 15.322], [1.806, 8.064, 14.302], [6.198, 3.494, 18.843], [3.738, 1.501, 13.922], [7.355, 6.152, 10.473], [1.35, 1.432, 11.825]]}, "run_times": ["melt and quench of 2 cells with the learned potential PET-MAD, 64 runs (156 atoms): 2,071 to 7,393 s each on 4 vCPUs (AMD EPYC, Intel Xeon).", "r²SCAN relaxation, 126 runs (156 atoms): 105 to 1,042 s each on 16 vCPUs (AMD EPYC, Intel Xeon).", "HSE06 single point, 4 runs (156 atoms): 309 to 415 s each on 16 vCPUs (AMD EPYC)."]}